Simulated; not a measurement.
{"formula": "GaSe2", "space_group": "P-1", "property": "phonon spectrum", "method": {"name": "harmonic phonons by finite displacements in r²SCAN+rVV10", "program": "Our DFT code for the forces and phonopy 4.13 for the interpolation, with our own scripts for the force constants and sums", "known_error": "In our tests of r²SCAN, 11 of 136 crystals with a measured structure had an imaginary mode, and in 7 crystals whose lowest mode was at 20i to 73i cm⁻¹, VASP's lay within 9 cm⁻¹ of it."}, "notes": ["The force constants are from frozen waves at 8 distinct wavevectors, on a superlattice that is at least 7 Å across.", "The LO–TO splitting is from Born charges and ε∞ found by perturbation theory in our DFT code with r²SCAN.", "The zone's boundary is listed only where a wave doubles the cell.", "The dispersion's lines are in the reciprocal axes of the conventional cell, and run from Γ up to the wave that doubles the primitive cell. A point with * is interpolated, which is least sure for the lowest branches, and can make a real mode imaginary. At ζ = 0 the longitudinal modes have their shift for that direction. On a superlattice under 10 Å across, a low mode with * can be off by half or more, as one was in our test of HfVGe.", "A negative frequency is an imaginary one.", "Wavevectors q are in the reciprocal axes of the conventional cell."], "caution": "Some of these results are doubtful; see the notes after them.", "values": {"has_imaginary_modes": true, "most_imaginary_frequency_cm-1": -18, "most_imaginary_at": "q = (0, 1/2, 0)", "highest_frequency_cm-1": 316, "optical_frequencies_at_gamma_cm-1": [32, 50, 76, 84, 91, 142, 168, 183, 190, 196, 209, 244, 268, 287, 316], "frequencies_at_zone_boundary_cm-1": {"q = (0, 1/2, 0)": [-18, 28, 33, 34, 77, 79, 86, 88, 119, 180, 184, 193, 194, 198, 260, 267, 303, 306], "q = (0, 1/2, 1/2)": [15, 31, 37, 42, 60, 78, 85, 89, 141, 166, 182, 190, 194, 202, 250, 268, 291, 314], "q = (0, 0, 1/2)": [23, 26, 33, 38, 75, 80, 85, 90, 121, 176, 182, 191, 194, 205, 245, 267, 312, 314], "q = (1/2, 1/2, 1/2)": [46, 56, 59, 66, 87, 95, 102, 123, 130, 174, 179, 200, 200, 237, 248, 264, 286, 292], "q = (1/2, 1/2, 0)": [48, 56, 68, 70, 84, 90, 99, 119, 140, 174, 174, 198, 200, 241, 242, 264, 281, 295], "q = (1/2, 0, 1/2)": [51, 59, 64, 72, 81, 98, 99, 122, 139, 174, 178, 196, 200, 239, 243, 265, 280, 294], "q = (1/2, 0, 0)": [56, 60, 69, 72, 88, 95, 102, 123, 125, 176, 179, 196, 198, 236, 241, 265, 286, 293]}, "dispersion_cm-1": {"(ζ, 0, 0)": {"ζ = 0": [0, 0, 0, 36, 50, 76, 84, 91, 142, 168, 183, 196, 209, 226, 249, 268, 290, 316], "ζ = 1/8*": [-8, 16, 35, 49, 54, 79, 85, 102, 140, 167, 181, 196, 207, 229, 248, 267, 288, 313], "ζ = 1/4*": [19, 35, 55, 61, 72, 87, 93, 121, 133, 166, 178, 197, 202, 234, 246, 266, 286, 306], "ζ = 3/8*": [44, 51, 67, 71, 81, 90, 104, 126, 128, 171, 178, 197, 199, 237, 242, 265, 285, 297], "ζ = 1/2": [56, 60, 69, 72, 88, 95, 102, 123, 125, 176, 179, 196, 198, 236, 241, 265, 286, 293]}, "(0, ζ, 0)": {"ζ = 0": [0, 0, 0, 32, 50, 76, 84, 91, 142, 171, 183, 190, 196, 209, 260, 268, 292, 316], "ζ = 1/8*": [9, 10, 23, 32, 46, 80, 83, 90, 138, 173, 183, 190, 195, 208, 260, 268, 293, 315], "ζ = 1/4*": [10, 19, 28, 37, 51, 82, 85, 90, 130, 176, 183, 191, 195, 204, 261, 267, 296, 313], "ζ = 3/8*": [-14, 25, 31, 35, 68, 80, 87, 89, 122, 179, 184, 192, 194, 200, 261, 267, 300, 309], "ζ = 1/2": [-18, 28, 33, 34, 77, 79, 86, 88, 119, 180, 184, 193, 194, 198, 260, 267, 303, 306]}, "(0, 0, ζ)": {"ζ = 0": [0, 0, 0, 32, 50, 76, 84, 91, 142, 171, 183, 190, 196, 209, 249, 268, 307, 316], "ζ = 1/8*": [7, 11, 23, 32, 49, 77, 84, 91, 140, 172, 183, 190, 195, 208, 248, 268, 308, 316], "ζ = 1/4*": [14, 20, 30, 43, 48, 80, 84, 90, 133, 173, 183, 190, 195, 207, 247, 268, 309, 316], "ζ = 3/8*": [20, 27, 30, 41, 65, 82, 85, 90, 125, 175, 182, 191, 194, 206, 246, 267, 311, 315], "ζ = 1/2": [23, 26, 33, 38, 75, 80, 85, 90, 121, 176, 182, 191, 194, 205, 245, 267, 312, 314]}}, "density_of_states": {"bin_width_cm-1": 20, "percent_of_modes": [2, 7, 10, 7, 12, 4, 7, 0, 10, 11, 4, 3, 6, 6, 7, 4], "percent_imaginary": 0.4}, "mean_frequency_cm-1": null, "zero_point_energy_meV_per_atom": null, "vibrational_entropy_J_per_K_mol_atoms": null, "isochoric_heat_capacity_J_per_K_mol_atoms": null}, "structure": {"cell": {"a": 3.828, "b": 6.306, "c": 7.015, "alpha": 109.19, "beta": 90.65, "gamma": 91.36}, "sites": [["Ga", "2i", 0.2298, 0.3238, 0.3395], ["Se", "2i", 0.1189, 0.1734, -0.0078], ["Se", "2i", 0.2711, 0.7396, 0.4638]], "relaxed_in": "r²SCAN+rVV10", "starting_structure": "a calculated one from the Alexandria database"}, "ground_state": {"method": "r²SCAN+rVV10", "program": "our DFT code", "energy_above_hull_meV_per_atom": 105, "magnetic_order": "none"}, "notes_on_the_results": {"notes": ["There are imaginary modes at 1 of the 8 wavevectors that were calculated. The lowest calculated mode is 18i cm⁻¹ at q = (0, 1/2, 0). It has 87% of its kinetic energy on Se and 13% on Ga. Se moves furthest. So the crystal would probably distort at 0 K, unless zero-point motion prevents it. Heat can make such a structure stable, which harmonic phonons can't show.", "The optical frequencies at Γ are without the shift of the longitudinal modes, which takes none above the highest.", "The sums over the modes don't count as values, since they need every mode to be real. With every imaginary mode, which is 0.4% of all, taken as a real one of the same size, the sums over the zone give a mean frequency of 153 cm⁻¹, a zero-point energy of 28.4 meV per atom, and at 298 K an entropy of 39.0 and a heat capacity of 23.5 J/(K·mol of atoms). The lowest gap in the spectrum runs from 142 to 163 cm⁻¹.", "The remaining notes are on the crystal's structure and ground state.", "At its size, the gap in r²SCAN+rVV10 is typically 20 to 40% too narrow, by our tests, and can be under half the real one."]}, "run_times": {"this_property": ["Our DFT code, r²SCAN+rVV10 single point, 19 runs (6 atoms, 192 k-points): 22 to 26 s each on 4 vCPUs (AMD EPYC), summing to 7.7 min.", "Our DFT code, r²SCAN+rVV10 single point, 63 runs (12 atoms, 96 k-points): 13 to 19 s each on 16 vCPUs (AMD EPYC), summing to 17 min.", "Our DFT code, r²SCAN DFPT permittivity and Born charges with their ground state (6 atoms, 140 k-points, further k-points of its own for the field's response): 39 s on 16 vCPUs (AMD EPYC).", "phonopy, phonon spectrum and thermal properties from given force constants (6 atoms): 3 s on 4 vCPUs (AMD EPYC).", "phonopy, phonon density of states from given force constants (6 atoms): 2 s on 4 vCPUs (AMD EPYC).", "phonopy, phonon dispersion from given force constants (6 atoms): 2 s on 4 vCPUs (AMD EPYC).", "Together these used 5.2 vCPU-hours."]}}